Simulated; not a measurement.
{"formula": "KCuF3", "space_group": "I4/mcm", "property": "relaxed structure and ground state", "method": {"name": "r²SCAN-L", "program": "VASP 6.6.1", "in_general": "The crystal is relaxed with density functional theory in VASP, a plane-wave PAW code, using r²SCAN-L, a meta-GGA functional that takes the density's Laplacian in place of the orbitals' kinetic energy, with spin. DFT starts from a learned potential's guess (PET-MAD or PET-OMat) where that lies near the starting structure, and from the starting structure too where the guess goes far. A few collinear magnetic orders are tried wherever a moment survives, and the relaxation keeps the starting symmetry unless such an order lowers it. All this is at 0 K, for perfectly ordered crystals, without zero-point energy, spin–orbit coupling, a Hubbard U or long-range dispersion forces. VASP gives the energies, forces and stresses, and our own optimiser moves the atoms and the cell, with the stress corrected for the finite cutoff. With moments it converges badly in VASP at these settings. In our tests on 16 small magnets a tenth of its runs failed, and only four crystals had a result after four or more hours on 16 CPUs. Four elements that it doesn't take here converged in it to energies that seem too low by over 0.1 eV per atom, and a compound could do the same.", "caveats": ["In our tests this functional took one or more elements, which it isn't run on, to energies that seem too low by over 0.1 eV per atom. A compound could do the same."]}, "structure": {"cell": {"a": 5.832, "c": 7.851}, "sites": [["K", "4a", 0, 0, 0.25], ["Cu", "4d", 0, 0.5, 0], ["F", "4b", 0, 0.5, 0.25], ["F", "8h", 0.2305, 0.7305, 0]], "relaxed_in": "r²SCAN-L", "starting_structure": "a measured one from the Crystallography Open Database", "before_relaxation": {"space_group": "I4/mcm", "cell": {"a": 5.86, "c": 7.853}, "sites": [["K", "4a", 0, 0, 0.25], ["Cu", "4d", 0, 0.5, 0], ["F", "4b", 0, 0.5, 0.25], ["F", "8h", 0.223, 0.723, 0]]}}, "values": {"volume_Å3_per_atom": 13.35, "density_g_per_cm3": 3.97, "formation_energy_eV_per_atom": -2.266, "band_gap_eV": 0.83, "least_direct_gap_eV": 0.87, "magnetic_order": "antiferromagnetic", "net_spin_moment_μB_per_formula_unit": 0.0, "largest_atomic_spin_moment_μB": 0.68}, "measured": ["Measured at an unlisted temperature: a = 5.860 Å and c = 7.853 Å (Physics and Chemistry of Minerals 23, 141, 1996; COD 9006349). The relaxed volume is 1.0% smaller. In the measured cell, the relaxed fractional coordinates put every atom within 0.07 Å of its measured place."], "notes_on_the_results": {"notes": ["Relaxed KCuF₃: space group I4/mcm, 10 atoms in the primitive cell, 13.35 Å³ per atom, 3.97 g/cm³", "Neighbours: K has 12 F (8 at 2.85 and 4 at 2.92 Å) [KF₁₂ cuboctahedron]. Cu has 6 F (2 at 1.90, 2 at 1.96 and 2 at 2.22 Å) [CuF₆ octahedron, uneven bonds]. F1 has 2 Cu at 1.96 Å (180° apart) and 4 K at 2.92 Å. F2 has 2 Cu at 1.90 and 2.22 Å (180° apart) and 4 K at 2.85 Å. The shortest K–Cu distance is 3.51 Å, K–K 3.93 Å and Cu–Cu 3.93 Å.", "Formation energy: −2.266 eV per atom, from bcc K (space group Im-3m), fcc Cu (space group Fm-3m) and F₂ molecules.", "Magnetism: antiferromagnetic, with no net moment. Spins are opposed in all of the Cu–Cu pairs at 3.93 Å and in none at 4.12 Å. The spins form alternating (001) layers, 3.9 Å apart. The pairs that F bridges at over 140° are Cu–F–Cu at 3.93 Å (180°), all opposed; and Cu–F–Cu at 4.12 Å (180°), all parallel. The moments within atomic spheres, whose radii are about 0.4 of each atom's shortest bond and so grow with it, are Cu ±0.68, F2 ±0.06 μB.", "This is the lowest state found from eight collinear starts. On the structure relaxed from parallel spins, rougher runs with fewer k-points give the states these energies in meV per Cu, by the share of Cu–Cu pairs that are opposed: this order (1/3 at 4.03 Å), −11.8; parallel, 0; half at 4.03 Å, +7.6; 2/3 at 4.03 Å, +21. With each relaxed and with the full k-points, this state lies 58 meV per Cu below parallel spins. The list leaves out further states, from +9.8 up. In the list, the states at 0, +7.6 and +21 are metals.", "This order ends lower than in the list, after a relaxation that strains the crystal by up to 2.4% and shifts atoms by up to 0.09 Å.", "Band gap (r²SCAN-L): 0.83 eV, indirect. The least direct gap is 0.87 eV. That is in the zone of the magnetic cell, which is twice as large as the crystal's primitive cell and folds its bands."]}, "run_times": {"this_calculation": ["VASP, r²SCAN-L single point, 7 runs (light settings): from 88 s (10 atoms, 5×5×5 k-mesh) to 13 min (20 atoms, 64 k-points, spin-polarised) on 4 vCPUs (AMD EPYC), summing to 40 min.", "VASP, r²SCAN-L single point, 4 runs (20 atoms, spin-polarised): from 4.3 min to 6.3 min (both of those: 64 k-points, light settings) on 16 vCPUs, summing to 20 min.", "The learned potential PET-OMat, finite-difference Hessian to precondition DFT's relaxation, 4 runs: from 10 s (10 atoms) to 13 s (20 atoms) on 4 vCPUs (AMD EPYC), summing to 46 s.", "VASP, r²SCAN-L relaxation, 4 runs: from 3.9 min (10 atoms, 144 k-points, 5 steps) to 21 min (20 atoms, 36 k-points, spin-polarised, 4 steps) on 16 vCPUs, summing to 50 min.", "VASP, r²SCAN-L single point with band energies (20 atoms, 72 k-points, bands at 185 k-points, spin-polarised): 14 min on 16 vCPUs (AMD EPYC).", "Together these used 25 vCPU-hours."]}}